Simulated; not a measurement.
{"material": "amorphous SiO₂/largely crystalline HfO₂ with an oxide layer of 50% Po and 50% Ti", "family": "dipole layers between amorphous silica and largely crystalline hafnia", "design": {"dopant": "Po", "codopant": "Ti", "share": 50}, "added_cations_1e14_per_cm2": {"Po": 3.63, "Ti": 3.63}, "method": "Learned potentials made this structure. NEP89 quenched the two films, and PET-MAD relaxed them, and then, with every mass set to 25 u, melted the middle of the stack at 5000 K, held it at 3200 K for 4.5 ps, cooled it to 1400 K in 9 ps and then to 100 K, and relaxed it. r²SCAN at 500 eV (PAW, Γ point, dipole correction) then relaxed it for up to 12 steps, towards 0.12 eV/Å. Atoms tagged 0 stayed where the potentials put them, and those tagged 2 moved as one body. The undoped stacks' and crystalline oxides' values were calculated beforehand in the DFT code, with the same PAW files. A threshold shift is the vacuum step of a blank, which is the same stack with a layer of HfO₂, less this stack's.", "check_against_measurements": "This method missed its check: for six elements, differences between mean shifts were 0.32 V off, where 0.25 was allowed and predicting no change gives 0.44. That supports a large change's direction, and not its size. The other quantities are unchecked. No measured shift was compared for Po. Measured with Ti alone, in other stacks: about +0.25 V for 1 nm of its oxide (Maeng et al., Applied Physics Letters 96, 082905, 2010).", "limits": "There is no silicon channel, gate metal or fixed charge, and the layer was put at the interface by hand. The potentials have no explicit long-range electrostatics. PET-MAD's energies favour large dipoles more than r²SCAN's do, so it probably exaggerates differences between layers. The slab's free faces can set its gap. The melt's height is fixed by an assumed volume for each oxide, which the added thickness mostly repeats.", "note": "This is one small glass. Its step scatters from glass to glass by 0.6 to 1.2 V, depending on the layer, so only the mean of many is a prediction. A state's shares are as the DFT code divides it among the atoms, and another division would give other shares.", "zero_of_the_shifts": "The blank only adds HfO₂ to HfO₂, which should shift nothing, yet its vacuum step lies 0.26 ± 0.05 V from that of the stack with no layer, for an unknown cause. So the zero of these shifts is unsure by about that much, and those from the blank were mostly more negative than the measured ones.", "threshold_shift_of_all_cells_V": {"mean": -0.823, "standard_error": 0.069, "cells": 125, "mean_from_the_stack_with_no_layer": -0.55}, "r2SCAN": {"vacuum_step_hafnia_less_silica_eV": -0.428, "slab_gap_eV": 2.722, "highest_filled_state_shares": {"O": 0.95, "Si": 0.0, "Hf": 0.05, "Po": 0.0, "Ti": 0.0}, "lowest_empty_state_shares": {"O": 0.32, "Si": 0.01, "Hf": 0.01, "Po": 0.27, "Ti": 0.4}, "threshold_shift_V": -1.495, "largest_force_left_eV_per_angstrom": 0.044, "dopants": {"Po": {"effective_coordination_number": 3.9, "oxygen_bond_angstrom": 2.092, "share_of_its_oxygens_on_Si": 0.38, "share_of_its_oxygens_on_Hf": 0.38}, "Ti": {"effective_coordination_number": 4.32, "oxygen_bond_angstrom": 1.871, "share_of_its_oxygens_on_Si": 0.06, "share_of_its_oxygens_on_Hf": 0.56}}, "Si_O_Si_bridges": 42, "oxygens_on_one_Si": 12, "O_O_bonds": 0}, "structure_from_the_learned_potentials": {"cell_angstrom": [10.5, 10.5, 29.0], "elements": "O O O O O Si O Si O O O O Si O Si O Si O Si O O O O Si O Si Si Si O Si O O O Si O Si Si O Si Si O O Si O O Si O Si O O O O O O O Si Si O O O O Si O O O O O O Si O O Si O O O O Hf O Hf Hf Hf Hf O O O O O O O Hf O O O O O O Hf O Hf Hf O O O O O O Hf O O O O Hf O Hf O O O Hf O Hf O O O O Hf O O O O O Hf Hf Hf O O Hf Hf O O Hf O Hf Hf Hf O Po Ti O O Ti O O Po Ti Po O O O O O O O O O O Ti O Po", "tags": "111010001010100110011111111010010001111111010010001100111010000001000010112111222221212221211121221211112122112121212222221122122212111112112112111111111111111111111111", "positions_angstrom": [[4.21, 1.763, 10.142], [2.523, 7.661, 9.685], [6.08, 5.56, 11.435], [7.817, 4.798, 7.82], [10.393, 4.051, 11.873], [1.522, 1.25, 6.069], [5.402, 3.393, 7.563], [4.64, 0.647, 6.2], [6.106, 10.367, 12.632], [2.52, 8.545, 5.249], [4.238, 4.645, 9.61], [1.077, 5.396, 6.55], [4.512, 0.411, 9.297], [9.558, 6.74, 7.781], [8.636, 4.002, 6.664], [9.323, 1.168, 9.152], [2.314, 7.146, 11.208], [3.071, 0.876, 5.955], [10.462, 2.067, 8.423], [6.349, 10.343, 15.426], [2.316, 8.366, 12.265], [7.562, 6.713, 9.57], [3.53, 0.898, 12.527], [10.073, 5.52, 11.212], [10.3, 1.394, 11.57], [6.948, 9.164, 16.422], [3.511, 4.914, 16.538], [1.106, 8.886, 5.966], [8.69, 6.15, 11.844], [4.436, 5.568, 5.568], [0.708, 10.421, 5.506], [0.708, 2.894, 9.596], [4.964, 9.688, 5.567], [10.241, 6.297, 6.362], [1.336, 2.779, 5.464], [6.643, 9.694, 11.283], [4.578, 4.974, 11.161], [7.968, 2.468, 11.173], [3.67, 2.22, 11.613], [8.846, 1.202, 10.718], [3.469, 6.07, 11.614], [9.662, 5.101, 9.721], [2.011, 4.146, 6.096], [8.115, 10.292, 10.967], [1.316, 8.785, 7.593], [4.153, 4.334, 8.048], [2.149, 2.78, 11.702], [5.995, 3.208, 6.039], [0.04, 7.7, 5.584], [4.352, 5.691, 7.189], [7.479, 6.678, 14.203], [9.193, 6.176, 16.336], [7.597, 3.036, 5.933], [9.241, 5.176, 5.694], [3.071, 10.158, 9.217], [0.657, 2.753, 11.187], [7.254, 6.648, 11.157], [9.753, 3.099, 7.405], [6.782, 8.11, 11.587], [5.626, 4.54, 5.174], [3.855, 8.33, 7.488], [4.02, 8.399, 5.858], [4.667, 7.1, 5.122], [5.421, 1.825, 5.435], [1.115, 1.322, 7.614], [5.625, 9.993, 10.053], [2.792, 3.655, 7.449], [5.012, 0.698, 7.785], [2.661, 8.774, 8.51], [3.067, 4.83, 5.054], [4.536, 3.563, 11.978], [8.626, 5.834, 8.75], [5.446, 5.752, 20.214], [0.077, 6.124, 14.144], [2.242, 2.001, 23.945], [3.931, 8.044, 18.275], [3.949, 9.558, 19.785], [2.309, 6.043, 16.359], [7.492, 8.398, 23.518], [2.24, 5.812, 22.422], [0.492, 8.399, 23.52], [0.492, 3.148, 23.52], [7.492, 6.925, 22.13], [0.948, 8.409, 17.847], [0.491, 9.65, 21.935], [8.343, 1.547, 16.533], [0.492, 1.677, 22.13], [5.743, 7.253, 23.944], [0.492, 4.4, 21.937], [5.698, 7.005, 18.655], [9.24, 9.692, 23.891], [5.658, 8.391, 20.097], [9.919, 3.466, 14.4], [10.385, 2.399, 19.695], [9.241, 2.001, 23.944], [0.073, 0.312, 15.04], [3.992, 8.398, 23.521], [7.491, 1.676, 22.13], [6.576, 5.744, 15.703], [5.741, 5.812, 22.422], [6.132, 7.733, 16.459], [2.223, 5.589, 20.232], [7.832, 1.276, 19.131], [5.187, 1.835, 14.366], [2.241, 7.252, 23.946], [7.784, 7.631, 18.946], [5.74, 0.563, 22.419], [9.241, 7.251, 23.945], [2.359, 3.202, 19.197], [2.2, 8.276, 20.063], [3.989, 4.398, 21.939], [0.738, 9.663, 19.702], [7.491, 9.649, 21.934], [2.204, 6.922, 18.522], [3.99, 9.648, 21.936], [0.992, 8.535, 14.96], [2.239, 9.693, 23.894], [2.241, 0.563, 22.42], [0.492, 6.926, 22.131], [9.242, 0.563, 22.419], [5.741, 2.002, 23.944], [5.741, 4.444, 23.896], [5.699, 0.28, 20.309], [3.967, 5.423, 18.075], [7.491, 3.148, 23.52], [3.992, 1.676, 22.131], [2.946, 3.395, 16.541], [3.991, 6.925, 22.134], [7.489, 4.399, 21.937], [2.238, 4.443, 23.897], [5.865, 1.491, 18.612], [9.242, 5.812, 22.421], [8.776, 5.921, 18.419], [8.869, 3.889, 18.217], [9.332, 9.921, 20.151], [2.279, 1.811, 17.703], [4.028, 4.309, 19.878], [9.241, 4.441, 23.893], [2.249, 0.336, 20.298], [7.415, 9.533, 19.787], [5.742, 9.694, 23.893], [0.526, 4.266, 19.844], [9.183, 7.558, 14.56], [3.992, 3.148, 23.521], [0.664, 0.409, 18.024], [8.21, 3.53, 13.107], [1.053, 9.766, 16.446], [6.875, 5.534, 17.681], [8.475, 8.856, 15.959], [9.72, 1.844, 15.401], [0.287, 2.495, 16.788], [7.103, 3.855, 14.961], [0.381, 5.022, 15.796], [9.24, 2.164, 18.322], [0.903, 9.646, 13.229], [9.44, 5.57, 20.289], [2.508, 0.193, 16.198], [5.363, 2.972, 19.702], [6.665, 9.871, 17.872], [3.936, 0.687, 18.364], [9.679, 8.705, 12.942], [5.831, 2.499, 16.905], [8.182, 1.703, 13.972], [0.48, 5.605, 18.23], [4.692, 5.242, 15.511], [6.693, 2.003, 15.469], [0.848, 6.453, 11.262], [4.66, 10.466, 14.039]]}, "structure_after_r2SCAN": {"cell_angstrom": [10.5, 10.5, 29.0], "elements": "O O O O O Si O Si O O O O Si O Si O Si O Si O O O O Si O Si Si Si O Si O O O Si O Si Si O Si Si O O Si O O Si O Si O O O O O O O Si Si O O O O Si O O O O O O Si O O Si O O O O Hf O Hf Hf Hf Hf O O O O O O O Hf O O O O O O Hf O Hf Hf O O O O O O Hf O O O O Hf O Hf O O O Hf O Hf O O O O Hf O O O O O Hf Hf Hf O O Hf Hf O O Hf O Hf Hf Hf O Po Ti O O Ti O O Po Ti Po O O O O O O O O O O Ti O Po", "tags": "111010001010100110011111111010010001111111010010001100111010000001000010112111222221212221211121221211112122112121212222221122122212111112112112111111111111111111111111", "positions_angstrom": [[4.187, 1.791, 10.124], [2.483, 7.684, 9.704], [6.059, 5.571, 11.412], [7.817, 4.798, 7.82], [10.392, 4.021, 11.89], [1.522, 1.25, 6.069], [5.402, 3.393, 7.563], [4.64, 0.647, 6.2], [6.218, 10.311, 12.732], [2.52, 8.545, 5.249], [4.218, 4.658, 9.605], [1.077, 5.396, 6.55], [4.516, 0.427, 9.309], [9.558, 6.74, 7.781], [8.636, 4.002, 6.664], [9.311, 1.208, 9.184], [2.271, 7.153, 11.227], [3.071, 0.876, 5.955], [10.462, 2.067, 8.423], [6.331, 10.316, 15.596], [2.251, 8.353, 12.306], [7.578, 6.72, 9.576], [3.657, 0.924, 12.556], [10.046, 5.484, 11.23], [10.337, 1.362, 11.58], [6.938, 9.147, 16.61], [3.531, 4.877, 16.724], [1.106, 8.886, 5.966], [8.657, 6.093, 11.869], [4.436, 5.568, 5.568], [0.708, 10.421, 5.506], [0.72, 2.884, 9.604], [4.964, 9.688, 5.567], [10.241, 6.297, 6.362], [1.336, 2.779, 5.464], [6.673, 9.695, 11.32], [4.557, 4.995, 11.156], [8.006, 2.437, 11.332], [3.688, 2.23, 11.618], [8.863, 1.201, 10.769], [3.448, 6.089, 11.607], [9.643, 5.084, 9.729], [2.011, 4.146, 6.096], [8.145, 10.273, 10.972], [1.316, 8.785, 7.593], [4.153, 4.334, 8.048], [2.153, 2.744, 11.73], [5.995, 3.208, 6.039], [0.04, 7.7, 5.584], [4.352, 5.691, 7.189], [7.513, 6.628, 14.366], [9.18, 6.162, 16.547], [7.597, 3.036, 5.933], [9.241, 5.176, 5.694], [3.085, 10.155, 9.216], [0.669, 2.731, 11.199], [7.253, 6.636, 11.16], [9.753, 3.099, 7.405], [6.78, 8.1, 11.578], [5.626, 4.54, 5.174], [3.855, 8.33, 7.488], [4.02, 8.399, 5.858], [4.667, 7.1, 5.122], [5.421, 1.825, 5.435], [1.115, 1.322, 7.614], [5.626, 10.051, 10.12], [2.792, 3.655, 7.449], [5.012, 0.698, 7.785], [2.661, 8.774, 8.51], [3.067, 4.83, 5.054], [4.519, 3.591, 11.976], [8.626, 5.834, 8.75], [5.441, 5.718, 20.394], [0.076, 6.096, 14.368], [2.254, 1.955, 24.151], [3.938, 8.023, 18.487], [3.967, 9.522, 20.007], [2.298, 5.964, 16.488], [7.504, 8.353, 23.724], [2.253, 5.766, 22.629], [0.504, 8.354, 23.727], [0.504, 3.102, 23.726], [7.504, 6.88, 22.336], [0.989, 8.389, 18.017], [0.503, 9.604, 22.142], [8.388, 1.525, 16.702], [0.505, 1.631, 22.336], [5.755, 7.208, 24.15], [0.504, 4.354, 22.144], [5.703, 6.98, 18.859], [9.252, 9.647, 24.097], [5.668, 8.349, 20.31], [10.022, 3.398, 14.511], [10.405, 2.354, 19.876], [9.253, 1.955, 24.15], [0.133, 0.277, 15.211], [4.005, 8.352, 23.727], [7.503, 1.63, 22.336], [6.628, 5.709, 15.906], [5.753, 5.766, 22.628], [6.149, 7.7, 16.654], [2.218, 5.55, 20.426], [7.839, 1.275, 19.322], [5.319, 1.866, 14.423], [2.254, 7.206, 24.152], [7.788, 7.602, 19.15], [5.753, 0.517, 22.626], [9.254, 7.206, 24.152], [2.361, 3.182, 19.368], [2.188, 8.225, 20.267], [4.002, 4.352, 22.145], [0.761, 9.641, 19.899], [7.503, 9.603, 22.14], [2.219, 6.9, 18.737], [4.002, 9.602, 22.143], [1.07, 8.489, 15.122], [2.251, 9.648, 24.1], [2.253, 0.517, 22.627], [0.504, 6.881, 22.337], [9.254, 0.518, 22.625], [5.754, 1.957, 24.151], [5.753, 4.398, 24.102], [5.709, 0.246, 20.492], [3.938, 5.401, 18.263], [7.504, 3.102, 23.727], [4.004, 1.63, 22.337], [2.985, 3.357, 16.718], [4.003, 6.879, 22.34], [7.502, 4.353, 22.143], [2.251, 4.397, 24.103], [5.869, 1.454, 18.812], [9.254, 5.767, 22.627], [8.777, 5.901, 18.624], [8.916, 3.866, 18.39], [9.351, 9.877, 20.302], [2.328, 1.786, 17.905], [4.026, 4.294, 20.093], [9.253, 4.396, 24.1], [2.266, 0.298, 20.493], [7.428, 9.483, 20.002], [5.754, 9.648, 24.099], [0.532, 4.236, 20.05], [9.182, 7.526, 14.768], [4.004, 3.102, 23.728], [0.745, 0.381, 18.182], [8.297, 3.451, 13.3], [1.139, 9.743, 16.622], [6.88, 5.492, 17.884], [8.467, 8.845, 16.136], [9.792, 1.811, 15.579], [0.333, 2.49, 16.953], [7.211, 3.826, 15.154], [0.393, 5.005, 16.027], [9.246, 2.135, 18.521], [0.912, 9.559, 13.406], [9.461, 5.544, 20.473], [2.577, 0.171, 16.336], [5.339, 2.948, 19.854], [6.68, 9.846, 18.066], [3.95, 0.654, 18.565], [9.679, 8.676, 13.131], [5.841, 2.425, 17.06], [8.244, 1.639, 14.134], [0.493, 5.588, 18.4], [4.743, 5.213, 15.73], [6.749, 1.968, 15.657], [0.814, 6.431, 11.28], [4.764, 10.524, 14.081]]}, "run_times": ["melt and quench of 2 cells with the learned potential PET-MAD, 64 runs (168 atoms): 2,137 to 4,847 s each on 4 vCPUs (AMD EPYC, Intel Xeon).", "r²SCAN relaxation, 127 runs (168 atoms): 443 to 2,405 s each on 16 vCPUs (AMD EPYC, Intel Xeon).", "HSE06 single point, 4 runs (168 atoms): 873 to 1,854 s each on 16 vCPUs (AMD EPYC, Intel Xeon)."]}